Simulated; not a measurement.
{"formula": "CuTh2(PO4)3", "space_group": "C2/c", "property": "orbital make-up of the electronic states", "method": {"name": "r²SCAN, with Löwdin's projections of the states", "program": "our DFT code", "known_error": "In our tests on 61 crystals, our DFT code and VASP agreed within 0.05 eV on a centre and 1 point on a share nine times in ten, but another choice of orbitals often changes a share by 10 to 60% of itself, and typically moves a centre by 0.1 eV, or by 0.3 for an early metal's d and 0.7 for a metal's p."}, "notes": ["Our DFT code projects the states on free atoms' orbitals, made orthogonal by Löwdin's method, and our own script averages over energy, so counts and shares are approximate.", "A shell's centre is the mean energy of the middle 80% of its filled states, over all its element's atoms, and its marks are the means around their 10% and 90% points. Its count includes its share of the bonds, so a formally empty shell has one too.", "What a shell has below the lowest energy that is counted, as in the 2s bands of N, O and F, is left out, so its count can be short.", "Energies are from the valence-band top, and states are counted down to −12 eV. A shell may have gaps between its marks, so its centre is a mean and needn't be a level. Weight in a distant band can pull a mark far out, and the centre too.", "The shares of the highest filled and the lowest empty state are means over any states that are degenerate with them. Those within 0.3 eV can differ, since a flatter band nearby can outweigh that state.", "In reality the 5f states of Th are much changed by spin–orbit coupling and by correlation, which are left out, so their figures are only a rough guide.", "The rest of the states lies in shells that aren't named, such as most elements' outer s, or in no orbital, as between the atoms. Most metals' empty p shells aren't projected on, so their neighbours' counts and shares take in part of that weight.", "The d shell of Th is wide enough to take in part of the neighbours' states, so its weight in the filled states can be too high.", "The f shell of Th is empty in the free atom, so its count is mixed in from other states, and its weight in the filled states depends much on the projection.", "r²SCAN puts the empty f levels of Th too low, so their share of the lowest empty states can be too high.", "These states are calculated without spin–orbit coupling, which would split Th 5f and Th 6d.", "The remaining notes are on the crystal's structure and ground state.", "r²SCAN puts Cu's and Ag's filled d levels too high, so such a compound's gap is typically 0.8 to 1.5 eV too narrow, and can close."], "values": {"filled_shells": {"Cu 3d": {"electrons_per_atom": 9.7, "centre_eV": -0.69, "lower_mark_eV": -2.1, "upper_mark_eV": -0.3}, "Th 6d": {"electrons_per_atom": 1.3, "centre_eV": -5.82, "lower_mark_eV": -8.7, "upper_mark_eV": -3.1}, "Th 5f": {"electrons_per_atom": 0.6, "centre_eV": -4.42, "lower_mark_eV": -7.6, "upper_mark_eV": -2.5}, "P 3p": {"electrons_per_atom": 1.0, "centre_eV": -6.88, "lower_mark_eV": -7.8, "upper_mark_eV": -4.5}, "O 2p": {"electrons_per_atom": 4.9, "centre_eV": -4.6, "lower_mark_eV": -7.8, "upper_mark_eV": -2.4}}, "shares_within_0.3_eV_of_the_valence_band_top_percent": {"Cu 3d": 71, "O 2p": 11, "the rest": 17}, "shares_within_0.3_eV_of_the_conduction_band_bottom_percent": {"Th 5f": 80, "Th 6d": 5, "O 2p": 2, "Cu 3d": 1, "P 3p": 1, "the rest": 11}, "shares_of_the_highest_filled_state_percent": {"Cu 3d": 72, "O 2p": 13, "the rest": 15}, "shares_of_the_lowest_empty_state_percent": {"Th 5f": 71, "Cu 3d": 4, "O 2p": 2, "Th 6d": 2, "the rest": 20}}, "structure": {"cell": {"a": 22.249, "b": 6.758, "c": 7.059, "beta": 109.77}, "sites": [["Cu", "4a", 0, 0, 0], ["Th", "8f", 0.1398, 0.3535, 0.1239], ["P", "4e", 0, 0.3571, 0.25], ["P", "8f", 0.1813, 0.182, 0.6685], ["O", "8f", 0.0351, 0.2219, 0.1424], ["O", "8f", 0.0523, 0.4837, 0.3923], ["O", "8f", 0.1451, 0.0128, 0.1123], ["O", "8f", 0.1522, 0.3144, 0.7971], ["O", "8f", 0.1718, 0.3123, 0.4807], ["O", "8f", 0.2484, 0.3544, 0.2168]], "relaxed_in": "r²SCAN", "starting_structure": "a measured one from the Crystallography Open Database"}, "ground_state": {"method": "r²SCAN", "program": "our DFT code", "energy_above_hull_meV_per_atom": 0, "magnetic_order": "none"}, "run_times": {"this_property": ["Our DFT code, r²SCAN single point with density of states (36 atoms, 4×4×4 k-mesh, 9×9×9 k-mesh for the density of states): 2.0 min on 16 vCPUs (AMD EPYC)."]}}